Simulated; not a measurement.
{"formula": "Ti6Mn5Ru", "space_group": "Immm", "property": "magnetic moments under pressure", "method": {"name": "r²SCAN, from cells of slightly less and more volume with the shape and atoms relaxed, at 0 K", "program": "dft", "known_error": "In our tests of r²SCAN on three strongly magnetic metals, the net moment's fall with pressure was within 12% of the measured one in two of them, but three times too small in YFe₂, and in 29 crystals whose d ln m/d ln V was 1 or more, another meta-GGA found no magnetic order in half, and typically differed by a factor of two in the rest."}, "notes": ["r²SCAN can give V, Cr or Mn moments that are too large, or that the real metal lacks, and may then make it far too soft. In one test, on ten metals in which a third or more of the atoms were of those elements and had at least 1 μB, three bulk moduli were 24 to 43% below the measured ones, and the rest within 18%.", "The remaining notes are on the crystal's structure and ground state.", "r²SCAN can give a metal moments that are too large, or that the real one lacks, and can choose the wrong order."], "values": {"log_moment_slope_with_log_volume": 4.91, "hydrostatic_bulk_modulus_GPa": 80.0}, "structure": {"cell": {"a": 4.275, "b": 6.084, "c": 12.891}, "sites": [["Ti", "4g", 0, 0.2499, 0], ["Ti", "8l", 0, 0.2499, 0.3335], ["Mn", "2b", 0, 0.5, 0.5], ["Mn", "4i", 0, 0, 0.1663], ["Mn", "4j", 0.5, 0, 0.3293], ["Ru", "2c", 0.5, 0.5, 0]], "relaxed_in": "r²SCAN", "starting_structure": "a calculated one from the Alexandria database"}, "ground_state": {"method": "r²SCAN", "program": "dft", "energy_above_hull_meV_per_atom": 3, "magnetic_order": "ferrimagnetic"}, "notes_on_the_results": {"notes": ["With 2% less and more volume (steps of 0.02 in ln V), and the shape and atoms relaxed, in the same magnetic order, the pressure changes by +1.76 and −1.44 GPa, which is a bulk modulus of 80.0 GPa. Each 1% of volume changes a by 0.21%, b by 0.39% and c by 0.40%.", "The integral of the spin density's size, which is 1.45 μB per atom, changes by −10.44% when squeezed and by +9.21% when stretched, so d ln m/d ln V is 4.91. The net moment changes by −0.359 and +0.457 μB per formula unit."]}, "run_times": {"this_property": ["r²SCAN relaxation in a fixed cell, 8 runs (12 atoms, 540 k-points, spin-polarised): from 28 s (4 steps) to 2.4 min (5 steps) on 16 vCPUs, summing to 11 min."]}}